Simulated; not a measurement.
{"material": "Y₃Au₂ on AlAs(001)", "family": "metallic compounds on III–V and II–VI semiconductors", "design": {"semiconductor": "AlAs", "face": "(001)", "contact": "Y3Au2"}, "name": "Y₃Au₂ on AlAs(001)", "semiconductor": "AlAs", "semiconductor_face": "(001)", "contact": "Y3Au2", "contact_structure": "relaxed from COD 2018283", "contact_space_group": "P4/mbm", "spin": "none, so any magnetic order is left out", "terminating_element": null, "segregated_element": null, "method": "Periodic cells of alternating semiconductor and contact, each with two interfaces and its own orientation of the contact, which takes the strain. The learned potential PET-MAD chose each cell's endings and arrangement. Our DFT code then relaxed all but the semiconductor's middle in r²SCAN (PAW, 480 eV). A barrier joins r²SCAN's Fermi level to the bulk's HSE06 band edges through the electrostatic potential in that middle, with spin–orbit coupling in the valence edge. It and the interface energy are means of the cell's two interfaces. The interface energy is against the bulk semiconductor and the strained contact, whose strain energy is the learned potential's, at the chemical potentials given, which are in the middle of any range that is left free, and against the pure element for any added atoms. That with no reservoir has each cell at the potentials that favour it least, of those that the two crystals allow. A relaxation has settled once its forces are under 0.12 eV/Å and the next step promises under 0.03 eV, or once they are under 0.35 eV/Å and two steps have gained under 0.03 eV.", "check_against_measurements": {"summary": "This method failed its comparison with measurements on such contacts. Against 47 published barriers of cleanly laid contacts on III–V crystals, nearly all pure metals and two on an antimony-covered face, it was 0.30 eV off (root mean square), and 0.19 eV too low on average. The difference between two contacts on one crystal was 0.22 eV off, which is worse than the 0.17 eV of predicting none, though the difference between two semiconductors under one metal did beat that. These compounds, the ordered alloys and interface energies are unchecked. So these values are this method's, and aren't known to be a real contact's.", "properties": {}}, "notes": ["arsenic's chemical potential is against its layers as r²SCAN relaxed them, which lie much further apart than in grey arsenic", "every interface is clean and at 0 K; the search lets the outer 3 to 4 Å of each crystal mix, which for a reactive metal can take up most or all of the contact, as that may be only 11 Å thick", "the search is short and can miss the lowest arrangement, and the barriers have no image lowering or band bending", "the k-mesh is shifted to leave out the zone's centre, so states at a band's very edge aren't sampled; a negative barrier means that the Fermi level lies in the band, and its size is rough", "VASP supplied the band edges' small steps from the k-mesh to the true extrema, and the spin–orbit shift"], "caution": "Some of these results are doubtful; see the notes after them.", "electron_barrier_eV": 0.24, "hole_barrier_eV": 1.75, "hse06_band_gap_eV": 1.99, "interface_energy_J_per_m2": -0.49, "interface_energy_with_no_reservoir_J_per_m2": 0.09, "values_are": "means over the cells", "cells_without_a_result": 0, "barrier_standard_error_eV": 0.1, "barrier_standard_error_is": "from the 0.14 eV by which such a contact's cells usually scatter", "chemical_potentials_against_the_elements_eV": {"Al": -0.63, "As": -0.63, "Y": -0.65, "Au": -0.98}, "cells": [{"contact_face": "(001)", "contact_strains_percent": [-1.2, -1.2], "area_angstrom2": 64.4, "formula": "Al32As36Au12Y21", "electron_barrier_eV": 0.25, "hole_barrier_eV": 1.74, "interface_energy_J_per_m2": -0.57, "rough_electron_barriers_at_the_semiconductors_upper_and_lower_faces_from_the_field_in_its_middle_eV": [0.15, 0.36], "depth_of_the_deepest_atom_whose_bonding_differs_from_the_bulks_angstrom": 4.2, "k_mesh": [4, 4, 1], "largest_force_eV_per_angstrom": 0.102, "relaxation_settled": true, "thickest_mixed_layer_angstrom": 3.0, "contact_atoms": 33, "contact_atoms_over_3.6_angstrom_from_the_semiconductors": 12, "structure_from_the_learned_potential": {"lattice_angstrom": [[8.028, 0.0, 0.0], [0.0, 8.028, 0.0], [-3.851, 2.589, 36.794]], "species": ["Au", "Y", "Au", "Au", "Au", "Y", "As", "Al", "Y", "Y", "As", "As", "As", "Y", "Y", "Al", "Al", "Al", "Al", "As", "As", "As", "As", "Al", "Al", "Al", "Al", "As", "As", "As", "As", "Al", "Al", "Al", "Al", "As", "As", "As", "As", "Al", "Al", "Al", "Al", "As", "As", "As", "As", "Al", "Al", "Al", "Al", "As", "As", "As", "As", "Al", "Al", "Al", "Al", "As", "As", "As", "As", "Al", "Al", "Al", "Al", "As", "As", "As", "As", "Al", "Y", "Al", "Al", "As", "As", "As", "Y", "Y", "As", "Y", "Y", "Au", "Au", "Au", "Au", "Y", "Y", "Y", "Y", "Au", "Au", "Au", "Au", "Y", "Y", "Y", "Y", "Y", "Y"], "cartesian_positions_angstrom": [[4.028, 3.432, -15.377], [1.252, 2.487, -15.06], [7.872, 5.513, -15.005], [6.334, 1.561, -14.906], [2.091, 7.61, -14.988], [4.957, 6.238, -14.733], [2.306, 5.065, -13.969], [3.92, 1.194, -13.909], [7.636, 7.892, -12.91], [7.62, 3.955, -12.394], [1.775, 1.659, -12.217], [5.61, 1.965, -11.985], [5.576, 5.97, -11.961], [3.472, 4.008, -11.634], [3.86, 7.967, -10.892], [1.455, 5.985, -10.192], [6.802, 6.006, -9.816], [1.207, 2.034, -9.799], [6.63, 2.042, -9.723], [2.053, 4.04, -8.633], [1.961, 7.988, -8.596], [5.966, 7.999, -8.537], [6.019, 4.065, -8.495], [0.038, 4.017, -7.126], [3.998, 4.028, -7.106], [8.012, 8.021, -7.086], [3.952, 8.021, -7.083], [4.002, 6.018, -5.687], [4.008, 2.015, -5.705], [8.037, 6.009, -5.69], [8.036, 2.012, -5.698], [6.021, 2.007, -4.257], [6.021, 6.021, -4.257], [2.007, 2.007, -4.257], [2.007, 6.021, -4.257], [6.021, 4.014, -2.838], [6.021, 0.0, -2.838], [2.007, 4.014, -2.838], [2.007, 0.0, -2.838], [0.0, 0.0, -1.419], [0.0, 4.014, -1.419], [4.014, 0.0, -1.419], [4.014, 4.014, -1.419], [0.0, 2.007, 0.0], [0.0, 6.021, 0.0], [4.014, 2.007, 0.0], [4.014, 6.021, 0.0], [2.007, 6.021, 1.419], [2.007, 2.007, 1.419], [6.021, 6.021, 1.419], [6.021, 2.007, 1.419], [2.007, 0.0, 2.838], [2.007, 4.014, 2.838], [6.021, 0.0, 2.838], [6.021, 4.014, 2.838], [4.014, 4.014, 4.257], [4.014, 0.0, 4.257], [8.028, 4.014, 4.257], [8.028, 0.0, 4.257], [4.019, 6.021, 5.684], [4.021, 2.004, 5.702], [8.02, 6.028, 5.756], [8.024, 2.005, 5.679], [1.979, 1.988, 7.065], [6.056, 1.985, 7.092], [2.05, 6.035, 7.126], [5.971, 6.029, 7.159], [2.142, 3.985, 8.589], [5.927, 3.97, 8.649], [2.155, 8.055, 8.641], [5.882, 8.059, 8.682], [4.027, 5.854, 9.342], [3.995, 2.018, 9.628], [0.019, 0.108, 9.749], [0.049, 3.928, 9.777], [0.015, 6.014, 11.18], [0.038, 2.024, 11.445], [3.994, 5.981, 11.823], [6.022, 7.931, 12.316], [2.006, 7.951, 12.351], [4.044, 2.044, 12.42], [6.037, 4.081, 12.333], [2.0, 4.058, 12.558], [0.057, 6.007, 13.918], [4.119, 0.041, 14.597], [1.194, 1.128, 14.942], [5.248, 5.323, 14.887], [2.351, 6.217, 15.857], [7.854, 3.71, 15.826], [3.867, 2.681, 15.595], [6.758, 7.786, 15.952], [0.134, 6.11, 17.996], [2.276, 3.978, 17.804], [6.206, 2.176, 17.762], [4.182, 0.058, 17.716], [5.246, 5.066, 17.848], [1.392, 1.062, 17.809], [2.643, 6.376, 19.804], [8.024, 3.565, 19.751], [3.816, 2.453, 19.924], [6.489, 7.926, 19.739]]}, "structure_relaxed_in_r2scan": {"lattice_angstrom": [[8.028, 0.0, 0.0], [0.0, 8.028, 0.0], [-3.871, 2.546, 36.829]], "species": ["Au", "Y", "Au", "Au", "Au", "Y", "As", "Al", "Y", "Y", "As", "As", "As", "Y", "Y", "Al", "Al", "Al", "Al", "As", "As", "As", "As", "Al", "Al", "Al", "Al", "As", "As", "As", "As", "Al", "Al", "Al", "Al", "As", "As", "As", "As", "Al", "Al", "Al", "Al", "As", "As", "As", "As", "Al", "Al", "Al", "Al", "As", "As", "As", "As", "Al", "Al", "Al", "Al", "As", "As", "As", "As", "Al", "Al", "Al", "Al", "As", "As", "As", "As", "Al", "Y", "Al", "Al", "As", "As", "As", "Y", "Y", "As", "Y", "Y", "Au", "Au", "Au", "Au", "Y", "Y", "Y", "Y", "Au", "Au", "Au", "Au", "Y", "Y", "Y", "Y", "Y", "Y"], "cartesian_positions_angstrom": [[4.052, 3.394, -15.366], [1.269, 2.466, -15.104], [7.862, 5.516, -15.053], [6.357, 1.53, -14.963], [2.093, 7.614, -14.963], [4.988, 6.218, -14.731], [2.276, 5.06, -13.98], [3.963, 1.147, -13.91], [7.614, 7.887, -12.913], [7.607, 3.969, -12.495], [1.768, 1.677, -12.224], [5.608, 1.999, -11.944], [5.554, 5.948, -11.935], [3.445, 4.001, -11.667], [3.868, 7.984, -10.957], [1.426, 5.984, -10.167], [6.787, 5.991, -9.821], [1.195, 2.037, -9.83], [6.617, 2.053, -9.716], [2.048, 4.045, -8.616], [1.972, 7.993, -8.593], [5.971, 7.992, -8.522], [6.03, 4.066, -8.45], [0.049, 4.013, -7.11], [3.997, 4.036, -7.103], [8.02, 8.015, -7.1], [3.956, 8.023, -7.094], [4.001, 6.027, -5.667], [4.006, 2.015, -5.69], [8.04, 6.015, -5.674], [8.036, 2.002, -5.682], [6.021, 2.007, -4.257], [6.021, 6.021, -4.257], [2.007, 2.007, -4.257], [2.007, 6.021, -4.257], [6.021, 4.014, -2.838], [6.021, 0.0, -2.838], [2.007, 4.014, -2.838], [2.007, 0.0, -2.838], [0.0, 0.0, -1.419], [0.0, 4.014, -1.419], [4.014, 0.0, -1.419], [4.014, 4.014, -1.419], [0.0, 2.007, 0.0], [0.0, 6.021, 0.0], [4.014, 2.007, 0.0], [4.014, 6.021, 0.0], [2.007, 6.021, 1.419], [2.007, 2.007, 1.419], [6.021, 6.021, 1.419], [6.021, 2.007, 1.419], [2.007, 0.0, 2.838], [2.007, 4.014, 2.838], [6.021, 0.0, 2.838], [6.021, 4.014, 2.838], [4.014, 4.014, 4.257], [4.014, 0.0, 4.257], [8.028, 4.014, 4.257], [8.028, 0.0, 4.257], [4.016, 6.026, 5.675], [4.027, 2.006, 5.693], [8.001, 6.027, 5.739], [8.025, 2.004, 5.633], [1.953, 2.006, 7.052], [6.09, 2.012, 7.086], [2.047, 6.034, 7.132], [5.942, 6.032, 7.2], [2.11, 3.987, 8.538], [5.942, 3.971, 8.61], [2.117, 8.07, 8.591], [5.913, 8.093, 8.628], [3.978, 6.048, 9.269], [3.99, 2.052, 9.574], [0.013, 0.144, 9.768], [0.042, 3.891, 9.757], [0.03, 6.022, 11.168], [0.053, 2.035, 11.496], [4.007, 6.01, 11.731], [6.036, 7.927, 12.366], [2.035, 7.98, 12.424], [4.061, 2.078, 12.331], [6.031, 4.11, 12.38], [2.032, 4.079, 12.545], [0.078, 5.984, 13.915], [4.169, 0.016, 14.613], [1.238, 1.103, 15.003], [5.232, 5.276, 14.926], [2.357, 6.209, 15.847], [7.891, 3.67, 15.815], [3.865, 2.662, 15.552], [6.778, 7.777, 15.944], [0.109, 6.108, 18.024], [2.282, 3.936, 17.814], [6.188, 2.146, 17.751], [4.164, -0.006, 17.813], [5.228, 5.042, 17.848], [1.356, 1.041, 17.846], [2.605, 6.314, 19.782], [8.02, 3.503, 19.764], [3.828, 2.399, 19.924], [6.542, 7.912, 19.783]]}}, {"contact_face": "(100)", "contact_strains_percent": [4.9, -1.2], "area_angstrom2": 64.4, "formula": "Al32As36Au17Y29", "electron_barrier_eV": 0.23, "hole_barrier_eV": 1.76, "interface_energy_J_per_m2": -0.4, "rough_electron_barriers_at_the_semiconductors_upper_and_lower_faces_from_the_field_in_its_middle_eV": [0.09, 0.37], "k_mesh": [4, 4, 1], "largest_force_eV_per_angstrom": 0.102, "relaxation_settled": true, "thickest_mixed_layer_angstrom": 2.6, "contact_atoms": 46, "contact_atoms_over_3.6_angstrom_from_the_semiconductors": 28, "structure_from_the_learned_potential": {"lattice_angstrom": [[8.028, 0.0, 0.0], [0.0, 8.028, 0.0], [4.006, 3.034, 41.788]], "species": ["Y", "Y", "Au", "Au", "Au", "Y", "Y", "As", "As", "Y", "Y", "As", "As", "Al", "Al", "Y", "Al", "Al", "As", "As", "As", "As", "Al", "Al", "Al", "Al", "As", "As", "As", "As", "Al", "Al", "Al", "Al", "As", "As", "As", "As", "Al", "Al", "Al", "Al", "As", "As", "As", "As", "Al", "Al", "Al", "Al", "As", "As", "As", "As", "Al", "Al", "Al", "Al", "As", "As", "As", "As", "Al", "Al", "Al", "Al", "As", "As", "As", "As", "Al", "Al", "Al", "Al", "As", "As", "As", "As", "Y", "Y", "Y", "Y", "Au", "Au", "Y", "Y", "Au", "Au", "Y", "Y", "Y", "Y", "Au", "Au", "Y", "Y", "Au", "Au", "Y", "Y", "Y", "Y", "Au", "Au", "Y", "Y", "Au", "Au", "Y", "Y", "Y", "Y", "Au", "Au"], "cartesian_positions_angstrom": [[4.388, 3.631, -15.394], [7.687, 3.608, -15.32], [2.04, 2.38, -14.851], [4.271, 6.286, -14.125], [7.835, 6.29, -14.102], [6.051, 0.561, -13.127], [2.048, 0.298, -12.877], [0.048, 2.494, -12.648], [4.0, 2.48, -12.663], [2.035, 4.554, -12.604], [6.031, 4.421, -12.171], [4.05, 6.565, -11.34], [8.019, 6.682, -11.308], [5.194, 1.646, -10.273], [2.784, 1.772, -10.147], [8.011, 1.623, -9.952], [2.018, 6.259, -9.841], [6.04, 6.319, -9.774], [6.065, 3.957, -8.857], [1.985, 3.955, -8.83], [1.96, 0.077, -8.294], [6.039, 0.142, -8.273], [4.026, 3.976, -7.313], [8.028, 4.012, -7.26], [3.991, 0.036, -6.944], [8.027, 7.997, -6.875], [4.018, 5.946, -5.736], [4.013, 2.097, -5.689], [8.025, 5.912, -5.678], [8.028, 2.08, -5.685], [6.021, 2.007, -4.257], [6.021, 6.021, -4.257], [2.007, 2.007, -4.257], [2.007, 6.021, -4.257], [6.021, 4.014, -2.838], [6.021, 0.0, -2.838], [2.007, 4.014, -2.838], [2.007, 0.0, -2.838], [0.0, 0.0, -1.419], [0.0, 4.014, -1.419], [4.014, 0.0, -1.419], [4.014, 4.014, -1.419], [0.0, 2.007, 0.0], [0.0, 6.021, 0.0], [4.014, 2.007, 0.0], [4.014, 6.021, 0.0], [2.007, 6.021, 1.419], [2.007, 2.007, 1.419], [6.021, 6.021, 1.419], [6.021, 2.007, 1.419], [2.007, 0.0, 2.838], [2.007, 4.014, 2.838], [6.021, 0.0, 2.838], [6.021, 4.014, 2.838], [4.014, 4.014, 4.257], [4.014, 0.0, 4.257], [8.028, 4.014, 4.257], [8.028, 0.0, 4.257], [4.012, 6.016, 5.726], [4.012, 2.009, 5.685], [8.029, 6.016, 5.726], [8.03, 2.009, 5.685], [2.007, 1.974, 7.064], [6.021, 1.973, 7.057], [2.006, 6.05, 7.132], [6.02, 6.049, 7.124], [2.007, 3.965, 8.539], [6.021, 3.965, 8.527], [2.011, 0.04, 8.563], [6.024, 0.038, 8.553], [-0.006, 3.952, 9.92], [4.021, 3.953, 9.92], [4.024, 0.082, 9.972], [-0.001, 0.082, 9.972], [-0.006, 6.069, 11.35], [4.021, 6.07, 11.35], [4.018, 1.903, 11.716], [8.016, 1.903, 11.717], [6.021, 4.055, 12.296], [2.008, 4.052, 12.26], [6.014, 7.859, 13.066], [2.001, 7.864, 13.014], [0.017, 5.452, 13.977], [3.999, 5.451, 13.978], [3.975, 2.499, 14.793], [8.065, 2.498, 14.79], [3.996, 7.712, 15.643], [0.035, 7.713, 15.641], [6.027, 5.304, 16.111], [2.01, 5.361, 16.139], [6.027, 1.113, 17.325], [2.009, 1.094, 17.453], [3.966, 3.557, 17.65], [0.061, 3.556, 17.649], [4.066, 6.556, 18.812], [-0.043, 6.555, 18.821], [4.081, 1.434, 19.771], [-0.05, 1.431, 19.778], [6.033, 3.783, 19.879], [2.015, 3.792, 20.015], [6.022, 7.913, 21.519], [2.021, 7.915, 21.343], [4.154, 5.458, 21.595], [-0.125, 5.462, 21.603], [4.124, 2.556, 22.679], [-0.089, 2.564, 22.694], [3.877, 7.668, 23.702], [0.138, 7.683, 23.667], [6.016, 5.339, 24.014], [2.028, 5.115, 23.691], [6.024, 1.319, 25.598], [2.032, 1.555, 25.292], [4.034, 3.643, 25.659], [0.016, 3.645, 25.651]]}, "structure_relaxed_in_r2scan": {"lattice_angstrom": [[8.028, 0.0, 0.0], [0.0, 8.028, 0.0], [4.004, 3.037, 41.829]], "species": ["Y", "Y", "Au", "Au", "Au", "Y", "Y", "As", "As", "Y", "Y", "As", "As", "Al", "Al", "Y", "Al", "Al", "As", "As", "As", "As", "Al", "Al", "Al", "Al", "As", "As", "As", "As", "Al", "Al", "Al", "Al", "As", "As", "As", "As", "Al", "Al", "Al", "Al", "As", "As", "As", "As", "Al", "Al", "Al", "Al", "As", "As", "As", "As", "Al", "Al", "Al", "Al", "As", "As", "As", "As", "Al", "Al", "Al", "Al", "As", "As", "As", "As", "Al", "Al", "Al", "Al", "As", "As", "As", "As", "Y", "Y", "Y", "Y", "Au", "Au", "Y", "Y", "Au", "Au", "Y", "Y", "Y", "Y", "Au", "Au", "Y", "Y", "Au", "Au", "Y", "Y", "Y", "Y", "Au", "Au", "Y", "Y", "Au", "Au", "Y", "Y", "Y", "Y", "Au", "Au"], "cartesian_positions_angstrom": [[4.345, 3.631, -15.384], [7.739, 3.636, -15.357], [2.03, 2.305, -14.875], [4.222, 6.266, -14.122], [7.885, 6.268, -14.111], [6.054, 0.636, -13.324], [2.058, 0.34, -12.863], [0.043, 2.523, -12.662], [4.011, 2.495, -12.652], [2.046, 4.582, -12.669], [6.029, 4.462, -12.254], [4.034, 6.6, -11.322], [8.019, 6.695, -11.308], [5.171, 1.664, -10.296], [2.761, 1.766, -10.069], [7.987, 1.555, -10.05], [2.013, 6.252, -9.825], [6.03, 6.338, -9.759], [6.059, 3.966, -8.856], [1.979, 3.954, -8.791], [1.965, 0.059, -8.254], [6.046, 0.147, -8.241], [4.027, 3.983, -7.322], [8.02, 4.014, -7.262], [4.002, 0.025, -6.938], [8.024, 7.989, -6.86], [4.019, 5.938, -5.708], [4.014, 2.099, -5.677], [8.026, 5.903, -5.644], [8.026, 2.084, -5.663], [6.021, 2.007, -4.257], [6.021, 6.021, -4.257], [2.007, 2.007, -4.257], [2.007, 6.021, -4.257], [6.021, 4.014, -2.838], [6.021, 0.0, -2.838], [2.007, 4.014, -2.838], [2.007, 0.0, -2.838], [0.0, 0.0, -1.419], [0.0, 4.014, -1.419], [4.014, 0.0, -1.419], [4.014, 4.014, -1.419], [0.0, 2.007, 0.0], [0.0, 6.021, 0.0], [4.014, 2.007, 0.0], [4.014, 6.021, 0.0], [2.007, 6.021, 1.419], [2.007, 2.007, 1.419], [6.021, 6.021, 1.419], [6.021, 2.007, 1.419], [2.007, 0.0, 2.838], [2.007, 4.014, 2.838], [6.021, 0.0, 2.838], [6.021, 4.014, 2.838], [4.014, 4.014, 4.257], [4.014, 0.0, 4.257], [8.028, 4.014, 4.257], [8.028, 0.0, 4.257], [4.013, 6.022, 5.703], [4.014, 2.008, 5.662], [8.029, 6.022, 5.703], [8.03, 2.008, 5.662], [2.008, 1.975, 7.07], [6.022, 1.973, 7.066], [2.008, 6.063, 7.141], [6.022, 6.064, 7.136], [2.008, 3.978, 8.503], [6.022, 3.978, 8.493], [2.009, 0.048, 8.55], [6.023, 0.047, 8.547], [-0.004, 3.97, 9.886], [4.02, 3.971, 9.886], [4.017, 0.08, 9.995], [0.001, 0.08, 9.995], [-0.001, 6.061, 11.326], [4.02, 6.062, 11.327], [4.018, 1.895, 11.71], [8.025, 1.896, 11.709], [6.022, 4.004, 12.27], [2.009, 3.998, 12.25], [6.025, 7.837, 13.162], [2.012, 7.843, 13.146], [0.013, 5.379, 13.942], [4.006, 5.38, 13.944], [3.998, 2.5, 14.805], [8.049, 2.499, 14.803], [4.021, 7.678, 15.662], [0.001, 7.678, 15.66], [6.026, 5.326, 16.103], [2.01, 5.357, 16.108], [6.027, 1.119, 17.386], [2.009, 1.107, 17.421], [3.986, 3.581, 17.663], [0.038, 3.581, 17.662], [4.025, 6.564, 18.813], [-0.002, 6.564, 18.823], [4.049, 1.452, 19.783], [-0.023, 1.451, 19.789], [6.029, 3.834, 19.851], [2.012, 3.78, 19.974], [6.02, 7.864, 21.487], [2.022, 7.888, 21.478], [4.089, 5.487, 21.611], [-0.056, 5.49, 21.618], [4.116, 2.571, 22.611], [-0.081, 2.575, 22.612], [4.006, 7.693, 23.727], [0.02, 7.697, 23.717], [6.023, 5.29, 24.013], [2.028, 5.065, 23.807], [6.028, 1.379, 25.602], [2.022, 1.545, 25.324], [3.975, 3.634, 25.656], [0.063, 3.631, 25.657]]}}], "notes_on_the_results": {"notes": ["in cells 1 and 2 the two interfaces together are rich in the semiconductor's anions, as the search could choose among a face's endings and add atoms; a real contact with fewer to draw on could have another barrier", "in all of its cells the two crystals have mixed, so the interface isn't abrupt: the barrier there is that of the mixed layer found, and not of the contact's own crystal and face, and the interface energy includes the heat of that reaction, as far as this thin cell and short search let it go", "the search could add or remove atoms at the chemical potentials given, as if from a reservoir, and the interface energy includes what that gained; had the two crystals been their only source, with pure elements left over, the same cells would give 0.09 J/m², or less if those elements reacted in turn"]}, "run_times": ["structure search with the learned potential PET-MAD, 2 runs (101 to 114 atoms): 400 to 576 s each on 16 vCPUs (AMD EPYC).", "r²SCAN relaxation in our DFT code, 2 runs (101 to 114 atoms): 86 to 105 s each on 16 vCPUs (AMD EPYC).", "r²SCAN single point in our DFT code (101 atoms): 387 s on 16 vCPUs (AMD EPYC).", "r²SCAN single point in our DFT code (114 atoms): 145 s on 16 vCPUs (AMD EPYC)."]}